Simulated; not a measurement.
{"series": "CH3C(CH2)C(CH3)CH3* → dmbd* + H* (dmbd is 2,3-dimethylbutadiene, C6H10), on the clean faces of conductors", "what_changes": "the face", "about": "These values are gathered from the members' own records, and the series may have further members that aren't given here. A pair of members is compared in the methods that have both. The methods disagree on it if two put it in opposite orders, each by more than any stated margin, and it's otherwise too close to tell if one is within that margin. Signs are counted likewise. A percentage is null where the mean size is within the margin. Agreement between methods doesn't show that they're right.", "quantities": [{"quantity": "the reaction's energy, in eV", "methods_and_checks": ["Plane-wave PAW DFT. rev-vdW-DF2 made the structures and vibrations, from starts that learned potentials proposed, and r²SCAN+rVV10, optB88-vdW and RPBE are single points on those structures. optB88-vdW is close kin to rev-vdW-DF2, so their agreement shows little, and RPBE has no dispersion, so it binds large fragments too weakly. A star marks what is adsorbed. Each fragment is alone in its cell on a clean face, where a film that grows is crowded and rough. Energies are electronic, with no zero-point energy unless they say so. Against 9 binding energies of H, O and small molecules on Ru, Rh and Ir, derived from measurements, the mean absolute error was 0.33 eV (29% of the mean size) in rev-vdW-DF2, 0.49 (43%) in r²SCAN+rVV10, 0.33 (29%) in optB88-vdW and 0.29 (25%) in RPBE. In rev-vdW-DF2, all of them were too strong. RPBE's error is mostly that of NH₃ and two alkanes, which it binds too weakly or not at all. In rev-vdW-DF2, 7 differences between them of over 0.2 eV (0.61 on average) were 25% off, and 100% had the right sign. So rev-vdW-DF2 missed our pass mark (0.2 eV and 25%, with differences under 50% off and 85% right in sign). Trends between faces are barely tested. No measured case had a halogen, a precursor or a large ligand, or was on Mo or a compound."], "members": [{"member": "CsCl-type RuSi(110)", "rev-vdW-DF2": -0.04, "r²SCAN+rVV10": -0.06, "optB88-vdW": 0.04, "RPBE": 0.11}, {"member": "Ru(0001)", "rev-vdW-DF2": -0.63, "r²SCAN+rVV10": -0.68, "optB88-vdW": -0.43, "RPBE": -0.55}, {"member": "Ru(10-11)", "rev-vdW-DF2": -0.69, "r²SCAN+rVV10": -0.75, "optB88-vdW": -0.61, "RPBE": -0.58}, {"member": "Ru(10-15)", "rev-vdW-DF2": -0.6, "r²SCAN+rVV10": -0.64, "optB88-vdW": -0.61, "RPBE": -0.58}, {"member": "RuAl(100)", "rev-vdW-DF2": -0.07, "r²SCAN+rVV10": 0.15, "optB88-vdW": -0.16, "RPBE": -0.09}, {"member": "RuAl(110)", "rev-vdW-DF2": -0.49, "r²SCAN+rVV10": -0.49, "optB88-vdW": -0.47, "RPBE": -0.42}], "agreement": {"margin": 0.05, "all methods but RPBE": {"on_each_member's_sign": {"agree": 4, "disagree": 1, "too_close_to_tell": 1}, "on_each_pair's_order": {"agree": 11, "disagree": 1, "too_close_to_tell": 3}}, "all methods": {"on_each_member's_sign": {"agree": 4, "disagree": 2}, "on_each_pair's_order": {"agree": 10, "disagree": 1, "too_close_to_tell": 4}}, "r²SCAN+rVV10 against rev-vdW-DF2": {"on_each_member's_sign": {"agree": 4, "disagree": 1, "too_close_to_tell": 1}, "on_each_pair's_order": {"agree": 13, "disagree": 0, "too_close_to_tell": 2}, "mean_difference": 0.00833, "mean_absolute_difference_as_percent_of_the_mean_size": 15.5, "mean_absolute_difference_in_changes_between_members_as_percent_of_their_mean_size": 31.2}, "optB88-vdW against rev-vdW-DF2": {"on_each_member's_sign": {"agree": 5, "disagree": 0, "too_close_to_tell": 1}, "on_each_pair's_order": {"agree": 11, "disagree": 0, "too_close_to_tell": 4}, "mean_difference": 0.0467, "mean_absolute_difference_as_percent_of_the_mean_size": 19.0, "mean_absolute_difference_in_changes_between_members_as_percent_of_their_mean_size": 35.3}, "RPBE against rev-vdW-DF2": {"on_each_member's_sign": {"agree": 5, "disagree": 0, "too_close_to_tell": 1}, "on_each_pair's_order": {"agree": 11, "disagree": 0, "too_close_to_tell": 4}, "mean_difference": 0.0683, "mean_absolute_difference_as_percent_of_the_mean_size": 17.9, "mean_absolute_difference_in_changes_between_members_as_percent_of_their_mean_size": 22.4}}}, {"quantity": "the barrier, as the rise from the reactants to the highest of them, the top and the products, in eV", "methods_and_checks": ["Plane-wave PAW DFT. rev-vdW-DF2 made the structures and vibrations, from starts that learned potentials proposed, and r²SCAN+rVV10, optB88-vdW and RPBE are single points on those structures. optB88-vdW is close kin to rev-vdW-DF2, so their agreement shows little, and RPBE has no dispersion, so it binds large fragments too weakly. A star marks what is adsorbed. Each fragment is alone in its cell on a clean face, where a film that grows is crowded and rough. Energies are electronic, with no zero-point energy unless they say so. Against 15 barriers of small molecules on Ru, Rh, Ir and NiAl, derived from measurements (three are those of functionals that match molecular beams, one of them RPBE), the mean absolute error was 0.41 eV (46% of the mean size) in rev-vdW-DF2, 0.50 (55%) in r²SCAN+rVV10, 0.35 (39%) in optB88-vdW and 0.16 (18%) in RPBE. On average rev-vdW-DF2 put the 7 from the gas 0.56 eV (77%) too low, the 5 splittings on the surface 0.29 eV (31%) too low and the 3 recombinations 0.28 eV (22%) too high. In rev-vdW-DF2, 29 differences between them of over 0.2 eV (0.87 on average) were 58% off, and 86% had the right sign. So rev-vdW-DF2 missed our pass mark (0.2 eV and 25%, with differences under 50% off and 85% right in sign). RPBE met it. Trends between faces are barely tested. No measured case had a halogen, a precursor or a large ligand, or was on Mo or a silicide."], "members": [{"member": "CsCl-type RuSi(110)", "rev-vdW-DF2": 0.72, "r²SCAN+rVV10": 0.73, "optB88-vdW": 0.7, "RPBE": 0.65}, {"member": "Ru(0001)", "rev-vdW-DF2": 0.24, "r²SCAN+rVV10": 0.22, "optB88-vdW": 0.38, "RPBE": 0.31}, {"member": "Ru(10-11)", "rev-vdW-DF2": 0.12, "r²SCAN+rVV10": 0.1, "optB88-vdW": 0.23, "RPBE": 0.36}, {"member": "Ru(10-15)", "rev-vdW-DF2": 0.07, "r²SCAN+rVV10": 0.08, "optB88-vdW": 0.09, "RPBE": 0.07}, {"member": "RuAl(100)", "rev-vdW-DF2": 1.16, "r²SCAN+rVV10": 1.2, "optB88-vdW": 1.24, "RPBE": 1.28}, {"member": "RuAl(110)", "rev-vdW-DF2": 0.12, "r²SCAN+rVV10": 0.14, "optB88-vdW": 0.15, "RPBE": 0.16}], "agreement": {"margin": 0.05, "all methods but RPBE": {"on_each_member's_sign": {"agree": 6, "disagree": 0}, "on_each_pair's_order": {"agree": 12, "disagree": 0, "too_close_to_tell": 3}}, "all methods": {"on_each_member's_sign": {"agree": 6, "disagree": 0}, "on_each_pair's_order": {"agree": 11, "disagree": 0, "too_close_to_tell": 4}}, "r²SCAN+rVV10 against rev-vdW-DF2": {"on_each_member's_sign": {"agree": 6, "disagree": 0}, "on_each_pair's_order": {"agree": 12, "disagree": 0, "too_close_to_tell": 3}, "mean_difference": 0.00667, "mean_absolute_difference_as_percent_of_the_mean_size": 4.9, "mean_absolute_difference_in_changes_between_members_as_percent_of_their_mean_size": 5.7}, "optB88-vdW against rev-vdW-DF2": {"on_each_member's_sign": {"agree": 6, "disagree": 0}, "on_each_pair's_order": {"agree": 12, "disagree": 0, "too_close_to_tell": 3}, "mean_difference": 0.06, "mean_absolute_difference_as_percent_of_the_mean_size": 16.5, "mean_absolute_difference_in_changes_between_members_as_percent_of_their_mean_size": 15.2}, "RPBE against rev-vdW-DF2": {"on_each_member's_sign": {"agree": 6, "disagree": 0}, "on_each_pair's_order": {"agree": 11, "disagree": 0, "too_close_to_tell": 4}, "mean_difference": 0.0667, "mean_absolute_difference_as_percent_of_the_mean_size": 22.2, "mean_absolute_difference_in_changes_between_members_as_percent_of_their_mean_size": 26.3}}}]}